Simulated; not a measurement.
{"formula": "HfCuGa2", "space_group": "Cmcm", "property": "relaxed structure and formation energy", "method": {"name": "r²SCAN", "program": "dft", "known_error": "On alloys and other crystals with few anions or none in our tests, it missed measured formation enthalpies by 0.05 eV per atom and volumes by 1.5% on average. Its competing phases and elements may have used any of our builds. Put on one zero, their energies agreed within 0.13 meV per atom in nine of ten, but about one magnetic run in fifty ended in another state."}, "notes": ["A learned potential took the relaxation's first steps, and DFT finished it. No distortion of lower symmetry was looked for, except any that an order of spins or orbitals brings, so the crystal may be unstable against one.", "The values with spin–orbit coupling rest on a further run, with no atom moved. All the others leave it out.", "The hull is built from a list of measured and predicted phases of these elements, in the same method. Most of those were relaxed by a learned potential and then loosely by DFT, which in a few left the potential's cell as it was.", "In our tests the cohesive energies of 22 transition metals missed by 0.4 eV per atom on average, and a compound carries its elements' errors in proportion.", "The states at the Fermi level are averaged over about 0.1 eV.", "The formation energy is relative to hcp Hf, fcc Cu and α-Ga."], "caution": "Some of these results are doubtful; see the notes after them.", "structure": {"cell": {"a": 3.978, "b": 9.896, "c": 6.358}, "sites": [["Hf", "4c", 0, 0.0733, 0.25], ["Cu", "4c", 0, 0.7879, 0.25], ["Ga", "8f", 0, 0.3752, 0.0519]], "relaxed_in": "r²SCAN", "before_relaxation": {"source": "a calculated one from the Alexandria database", "space_group": "Cmcm", "cell": {"a": 4.032, "b": 9.986, "c": 6.399}, "sites": [["Hf", "4c", 0, 0.0742, 0.25], ["Cu", "4c", 0, 0.7913, 0.25], ["Ga", "8f", 0, 0.3748, 0.0499]]}}, "values": {"formation_energy_eV_per_atom": -0.359, "energy_above_hull_meV_per_atom": 48, "cohesive_energy_eV_per_atom": 4.34, "band_gap_eV": 0.0, "states_at_fermi_level_per_eV_per_atom": 0.43, "unenhanced_sommerfeld_coefficient_mJ_per_K2_per_mol_of_atoms": 1.01, "density_g_per_cm3": 10.12, "volume_Å3_per_atom": 15.64, "magnetic_order": "none", "formation_energy_with_spin_orbit_eV_per_atom": -0.357, "band_gap_with_spin_orbit_eV": 0.0, "states_at_fermi_level_with_spin_orbit_per_eV_per_atom": 0.43, "dimensions_of_bonding": 3, "is_polar": false, "nearest_neighbours_Å": {"Cu–Ga": 2.51, "Hf–Ga": 2.81}, "neighbours": {"Hf": "10 Ga (4 at 2.81, 4 at 3.06 and 2 at 3.24 Å), 3 Cu (1 at 2.82 and 2 at 2.91 Å) and 2 Hf at 3.49 Å [2 more Cu at 3.46 Å]", "Cu": "6 Ga at 2.51 Å and 3 Hf (1 at 2.82 and 2 at 2.91 Å)", "Ga": "3 Cu at 2.51 Å, 2 Ga at 2.52 and 2.56 Å and 5 Hf (2 at 2.81, 2 at 3.06 and 1 at 3.24 Å)"}, "shortest_distances_of_other_pairs_Å": {"Cu–Cu": 3.82}, "lowest_mixture_of_other_formulas": [{"formula": "Hf2CuGa3", "space_group": "Cm", "share_of_atoms": 0.6, "formation_energy_eV_per_atom": -0.489, "structure_is_from": "the Materials Project"}, {"formula": "HfCu6Ga6", "space_group": "Immm", "share_of_atoms": 0.325, "formation_energy_eV_per_atom": -0.233, "structure_is_from": "Alexandria"}, {"formula": "HfGa2", "space_group": "I4_1/amd", "share_of_atoms": 0.075, "formation_energy_eV_per_atom": -0.501, "structure_is_from": "the Materials Project"}], "energy_above_that_mixture_meV_per_atom": 48}, "notes_on_the_results": {"notes": ["Another structure of this formula, one from OQMD in space group P4/mmm, lies 39 meV per atom below the crystal. That structure has a formation energy of −0.398 eV per atom and 15.6 Å³ per atom, and is listed with 4 atoms in its primitive cell. On its own mesh of k-points, that structure's gap is zero in r²SCAN.", "No lower state came from starting with parallel or opposed spins."]}, "run_times": {"relaxation_and_ground_state": ["The learned potential PET-MAD, first guess at the structure, which DFT may not use (8 atoms): 12 s on 4 vCPUs (Intel Xeon).", "r²SCAN single point, 8 runs (8 atoms): from 13 s (300 k-points, light settings) to 42 s (300 k-points, spin-polarised, light settings) on 4 vCPUs (Intel Xeon), summing to 3.5 min.", "r²SCAN single point, 4 runs (16 atoms, spin-polarised, light settings): from 11 s to 27 s (both of those: 150 k-points) on 16 vCPUs, summing to 74 s.", "r²SCAN relaxation, 2 runs (8 atoms): 12 s (288 k-points, 6 steps) and 25 s (750 k-points, 4 steps) on 16 vCPUs (Intel Xeon).", "r²SCAN single point with band energies (8 atoms, 360 k-points, bands at 330 k-points): 11 s on 16 vCPUs (AMD EPYC).", "r²SCAN single point with density of states (8 atoms, 162 k-points, 1,296-point k-mesh for the density of states): 29 s on 4 vCPUs (Intel Xeon).", "r²SCAN+SOC single point with density of states (8 atoms, 162 k-points, 1,296-point k-mesh for the density of states): 25 s on 16 vCPUs (AMD EPYC).", "Together these used 56 vCPU-minutes."]}}